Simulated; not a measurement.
{"title": "Ge (second layer) + Si (top layer) → Ge (top layer) + Si (second layer), on Si(001)-2×1, strained by +1.5% in its plane", "sort": "direct exchange between the top two layers", "process": "epitaxy on Si from the vapour, or its doping, pretreatment or contamination", "equation": "Ge (second layer) + Si (top layer) → Ge (top layer) + Si (second layer)", "surface": "Si(001)-2×1, strained by +1.5% in its plane: rows of dimers, eight to a cell. It is clean.", "series": [{"series": "direct exchange between the top two layers, as the strain changes (dopant: Ge; crystal: Si; face: (001)-2×1; cover: none)", "what_changes": "the strain", "here": "strained by +1.5% in its plane"}, {"series": "direct exchange between the top two layers, as the dopant changes (crystal: Si; face: (001)-2×1; cover: none; strain: strained by +1.5% in its plane)", "what_changes": "the dopant", "here": "Ge"}, {"series": "direct exchange between the top two layers, as the cover changes (dopant: Ge; crystal: Si; face: (001)-2×1; strain: strained by +1.5% in its plane)", "what_changes": "the cover", "here": "none"}], "method": {"slab": "The slab has 7 atomic layers, and was built, before its strain, at the bulk's r²SCAN+rVV10 lattice constants. Its lowest two layers are held, as is the underside's ending of H. The top's reconstruction and cover were chosen, and weren't tested against others. For this record DFT relaxed all but the 64 held atoms of the slab's 144 (GeSi₁₁₁H₃₂), in a periodic cell of 15.61 by 15.61 Å at 90° (2.44 nm²) that is 22.5 Å high.", "dft": "Plane-wave PAW DFT in our DFT code, with a cutoff of 510 eV (around which the plane waves fade out), the single k-point (0.25, 0.25), Gaussian smearing of 0.02 eV and a dipole correction. Structures were converged on r²SCAN+rVV10's own forces, to 0.03 eV/Å unless a doubt says otherwise, by our optimiser, in which a learned potential only chooses the next point. Each energy is then a single point with a search for lower electronic states, magnetic ones included. The values in HSE06-D3(BJ), rev-vdW-DF2 and RPBE are such single points on r²SCAN+rVV10's structures, and not those methods' own minima or saddles. RPBE has no dispersion term, so can put a state that dispersion binds, as it does a large adsorbed molecule, far too high.", "search": "Paths were searched with the potential PET-MAD (PET-MAD-S 1.6, learned from r²SCAN without spin), with D3(BJ) added. It relaxed 32 chains of images to 2 given ends, and found 32 paths, repeats included. 6 of the lowest paths were then tried in DFT. The record gives one that runs downhill from the gas if there is one, and otherwise the lowest, preferring those without side reactions. Each saddle has a negative curvature in DFT, and was followed down on both sides. A lower path, or another reaction altogether, may exist.", "zero_point_terms": "They are harmonic, from the vibrations of 7 atoms at and around the reacting bonds, with all the others held. Each is for r²SCAN+rVV10's own states, and needn't suit a method whose value is between others.", "warnings": "The optimiser's points go through the program's interface for dynamics, which can warn of a trajectory's energy whenever the search jumps to an unrelated structure. A real change of electronic state at a given structure shows against its single point, and is then listed as a doubt."}, "known_errors": ["This sort of step hasn't been checked against measurements. Where 17 of our saddles' energies from the gas were set against experiments, mostly for small molecules on silicon and metals, r²SCAN+rVV10 was off by 0.38 eV on average (70% of their mean size), and too low in 16. On the same structures the error was 0.30 eV (55%) in rev-vdW-DF2, 0.28 eV (51%) in RPBE.", "In 94 random steps of this kind, a second search with two to four times the tries found a path more than 0.1 eV lower, or one with no barrier, in 6, where barriers averaged 1.0 eV. Six slower ones hadn't ended, and neither search can find a mechanism that wasn't among its routes.", "On our structures, mostly of non-metals, VASP's single points repeated 133 of r²SCAN+rVV10's barriers to 0.008 eV on average (1% of their mean size), and 159 reaction energies to 0.012 eV (1%). A finer k-mesh moved such values by under 0.01 eV on average (under 1%), and by 0.17 eV at most.", "Energies are electronic ones, extrapolated to no smearing, with no zero-point, thermal or entropy terms and no spin–orbit coupling. They hold for this slab and coverage, and the slab's size wasn't varied for this case."], "doubts": ["Some of these results are doubtful; see the notes after them."], "reacting_bonds": {"site_and_mechanism": "the two bonded atoms swap places directly, with no adatom or vacancy to help"}, "outcome": "4 saddles were found on the path.", "values": [{"quantity": "barrier", "definition": "The energy of saddle 1 less that of the surface before the step. It's the path's largest rise from a minimum to a later saddle.", "eV": {"r²SCAN+rVV10": 1.8, "HSE06-D3(BJ)": 1.91, "rev-vdW-DF2": 1.58, "RPBE": 1.68}, "agreement": "The slab's 3 methods with dispersion span 0.33 eV, or 18% of r²SCAN+rVV10's value.", "zero_point_term_to_add_eV": {"r²SCAN+rVV10": -0.04}}, {"quantity": "reverse barrier", "definition": "The energy of saddle 1 less that of the path's end. It's the largest such rise on the way back from the path's end.", "eV": {"r²SCAN+rVV10": 2.11, "HSE06-D3(BJ)": 2.2, "rev-vdW-DF2": 1.93, "RPBE": 2.05}, "agreement": "The slab's 3 methods with dispersion span 0.27 eV, or 13% of r²SCAN+rVV10's value.", "zero_point_term_to_add_eV": {"r²SCAN+rVV10": -0.04}}, {"quantity": "reaction energy", "definition": "The energy of the path's end less that of the surface before the step. It's negative where the step releases energy. The product is the minimum in which this path ends, and may not be the lowest.", "eV": {"r²SCAN+rVV10": -0.31, "HSE06-D3(BJ)": -0.29, "rev-vdW-DF2": -0.35, "RPBE": -0.37}, "agreement": "The slab's 3 methods with dispersion agree on the sign, and span 0.06 eV, or 19% of r²SCAN+rVV10's value. RPBE, without dispersion, has the same sign as r²SCAN+rVV10.", "zero_point_term_to_add_eV": {"r²SCAN+rVV10": 0.0}}], "rate_constants": {"about": "log₁₀ of rates in s⁻¹ over one saddle at one site, by harmonic transition-state theory. Each takes its method's energies, and r²SCAN+rVV10's quantum vibrations of the atoms that the zero-point terms cover, with those under 50 cm⁻¹ raised to that. The spread is that of the methods with dispersion. It isn't the whole error, since tunnelling, other paths, anharmonic motion and the other atoms' entropy are left out. None is given where a barrier is too low for the theory, or from a molecule that the method binds by under 3kT. They haven't been checked against measurements, and aren't rates of growth or etching.", "tables": [{"of": "From the surface before the step over saddle 1.", "rates": [{"celsius": 400, "log10_per_second": {"r²SCAN+rVV10": 0.1, "HSE06-D3(BJ)": -0.8, "rev-vdW-DF2": 1.7, "RPBE": 1.0}, "spread_in_decades": 2.5}, {"celsius": 600, "log10_per_second": {"r²SCAN+rVV10": 3.1, "HSE06-D3(BJ)": 2.5, "rev-vdW-DF2": 4.4, "RPBE": 3.8}, "spread_in_decades": 1.9}, {"celsius": 800, "log10_per_second": {"r²SCAN+rVV10": 5.1, "HSE06-D3(BJ)": 4.6, "rev-vdW-DF2": 6.1, "RPBE": 5.7}, "spread_in_decades": 1.5}, {"celsius": 1000, "log10_per_second": {"r²SCAN+rVV10": 6.4, "HSE06-D3(BJ)": 6.0, "rev-vdW-DF2": 7.3, "RPBE": 6.9}, "spread_in_decades": 1.3}]}, {"of": "Backwards from the path's end over saddle 1.", "rates": [{"celsius": 400, "log10_per_second": {"r²SCAN+rVV10": -2.3, "HSE06-D3(BJ)": -3.0, "rev-vdW-DF2": -0.9, "RPBE": -1.8}, "spread_in_decades": 2.1}, {"celsius": 600, "log10_per_second": {"r²SCAN+rVV10": 1.3, "HSE06-D3(BJ)": 0.8, "rev-vdW-DF2": 2.4, "RPBE": 1.7}, "spread_in_decades": 1.6}, {"celsius": 800, "log10_per_second": {"r²SCAN+rVV10": 3.6, "HSE06-D3(BJ)": 3.2, "rev-vdW-DF2": 4.4, "RPBE": 3.9}, "spread_in_decades": 1.2}, {"celsius": 1000, "log10_per_second": {"r²SCAN+rVV10": 5.2, "HSE06-D3(BJ)": 4.8, "rev-vdW-DF2": 5.9, "RPBE": 5.4}, "spread_in_decades": 1.1}]}]}, "notes": ["Where two minima follow each other on the path, the saddle between them wasn't located. They can differ in conformation or in bonding.", "HSE06-D3(BJ)'s values are less sure, since the program warned of the surface before the step, saddle 1, saddle 2, intermediate 3, saddle 3, intermediate 4, saddle 4 and the path's end (dispersion reference change).", "In rev-vdW-DF2 the atoms' moments differ much from r²SCAN+rVV10's in saddle 1."], "states": {"about": "All of these are r²SCAN+rVV10's, unless a key names another method. An atom's number is its place in the cell, and a bonded neighbour is any atom within about 1.3 times the sum of the covalent radii, which at a saddle can be a mere contact. Energies count from the surface before the step, with any arriving gas far away. An imaginary wavenumber is from DFT's curvature along a direction that the optimiser's model gave, so its size is a lower limit. Bader's charges are left out where their basins were doubtful, and on a slab with covalent bonds between like atoms, where their signs can mislead. Löwdin's are on another scale, and are too positive by the electrons that their orbitals miss, as their mean shows. Atoms' moments are Hirshfeld's. A slab's gap and edges are those of the whole thin slab at its k-points, surface states and underside included, so they aren't the material's own. Those points omit Γ, so they can overstate even the slab's gap, and serve only to compare states. The dipole is the whole cell's, and is positive where its positive end is on top.", "in_order": [{"state": "the surface before the step", "is": "a minimum", "energy_eV": 0.0, "bonded_neighbours_Å": {"Ge23": "Si7 2.39, Si38 2.44, Si39 2.45, Si11 2.45", "Si11": "Si12 2.34, Si27 2.39, Ge23 2.45"}, "loewdin_charges_e": {"Ge23": -0.06, "Si11": -0.09, "mean of all atoms": 0.04}, "gap_eV": {"r²SCAN+rVV10": 0.44, "HSE06-D3(BJ)": 0.81}, "band_edges_from_the_vacuum_eV": {"r²SCAN+rVV10": {"highest_filled": -5.28, "lowest_empty": -4.85}, "HSE06-D3(BJ)": {"highest_filled": -5.45, "lowest_empty": -4.63}}, "dipole_e_Å": -0.35}, {"state": "the path's start", "is": "a minimum", "energy_eV": 0.0}, {"state": "intermediate 1", "is": "a minimum", "energy_eV": 0.92, "other_bonds_since_the_reactants": "Si11–Si39 formed, and Ge23–Si39 parted"}, {"state": "saddle 1", "is": "a saddle", "energy_eV": 1.8, "imaginary_wavenumber_per_cm": 32, "bonded_neighbours_Å": {"Ge23": "Si7 2.38, Si11 2.41", "Si11": "Ge23 2.41, Si39 2.42, Si38 2.48, Si27 2.56"}, "loewdin_charges_e": {"Ge23": 0.09, "Si11": 0.06, "mean of all atoms": 0.04}, "moments_muB": {"cell": 0.0, "Si3": -0.4, "Si4": 0.37, "Si8": 0.16}, "gap_eV": {"r²SCAN+rVV10": 0.33, "HSE06-D3(BJ)": 0.63}, "dipole_e_Å": -0.15, "other_bonds_since_the_reactants": "Si11–Si38 and Si11–Si39 formed, and Si11–Si12, Ge23–Si38 and Ge23–Si39 parted"}, {"state": "intermediate 2", "is": "a minimum", "energy_eV": 1.21, "other_bonds_since_the_reactants": "Si11–Si38, Si11–Si39 and Si12–Ge23 formed, and Si11–Si12, Ge23–Si38 and Ge23–Si39 parted"}, {"state": "saddle 2", "is": "a saddle", "energy_eV": 1.37, "imaginary_wavenumber_per_cm": 106, "bonded_neighbours_Å": {"Ge23": "Si11 2.42, Si7 2.57, Si12 2.59", "Si11": "Si39 2.36, Si38 2.44, Si7 2.60, Ge23 2.42"}, "loewdin_charges_e": {"Ge23": 0.01, "Si11": 0.09, "mean of all atoms": 0.04}, "gap_eV": {"r²SCAN+rVV10": 0.35, "HSE06-D3(BJ)": 0.63}, "dipole_e_Å": -0.17, "other_bonds_since_the_reactants": "Si7–Si11, Si11–Si38, Si11–Si39 and Si12–Ge23 formed, and Si11–Si12, Si11–Si27, Ge23–Si38 and Ge23–Si39 parted"}, {"state": "intermediate 3", "is": "a minimum", "energy_eV": -0.2, "bonded_neighbours_Å": {"Ge23": "Si12 2.42, Si27 2.46, Si11 2.48", "Si11": "Si39 2.35, Si7 2.39, Si38 2.41, Ge23 2.48"}, "loewdin_charges_e": {"Ge23": -0.16, "Si11": 0.09, "mean of all atoms": 0.04}, "gap_eV": {"r²SCAN+rVV10": 0.44, "HSE06-D3(BJ)": 0.78}, "dipole_e_Å": -0.32, "other_bonds_since_the_reactants": "Si7–Si11, Si11–Si38, Si11–Si39, Si12–Ge23 and Ge23–Si27 formed, and Si7–Ge23, Si11–Si12, Si11–Si27, Ge23–Si38 and Ge23–Si39 parted"}, {"state": "saddle 3", "is": "a saddle", "energy_eV": -0.16, "imaginary_wavenumber_per_cm": 118, "bonded_neighbours_Å": {"Ge23": "Si12 2.44, Si27 2.46, Si11 2.47", "Si11": "Si7 2.36, Si39 2.36, Si38 2.40, Ge23 2.47"}, "loewdin_charges_e": {"Ge23": -0.16, "Si11": 0.08, "mean of all atoms": 0.04}, "moments_muB": {"cell": 0.0, "Si7": -0.31, "Si8": 0.29}, "gap_eV": {"r²SCAN+rVV10": 0.31, "HSE06-D3(BJ)": 0.61}, "dipole_e_Å": -0.28, "other_bonds_since_the_reactants": "Si7–Si11, Si11–Si38, Si11–Si39, Si12–Ge23 and Ge23–Si27 formed, and Si7–Ge23, Si11–Si12, Si11–Si27, Ge23–Si38 and Ge23–Si39 parted"}, {"state": "intermediate 4", "is": "a minimum", "energy_eV": -0.21, "bonded_neighbours_Å": {"Ge23": "Si12 2.45, Si27 2.47, Si11 2.47", "Si11": "Si7 2.32, Si39 2.40, Si38 2.41, Ge23 2.47"}, "loewdin_charges_e": {"Ge23": -0.15, "Si11": 0.04, "mean of all atoms": 0.04}, "gap_eV": {"r²SCAN+rVV10": 0.37, "HSE06-D3(BJ)": 0.7}, "dipole_e_Å": -0.31, "other_bonds_since_the_reactants": "Si7–Si11, Si11–Si38, Si11–Si39, Si12–Ge23 and Ge23–Si27 formed, and Si7–Ge23, Si11–Si12, Si11–Si27, Ge23–Si38 and Ge23–Si39 parted"}, {"state": "saddle 4", "is": "a saddle", "energy_eV": -0.2, "imaginary_wavenumber_per_cm": 122, "bonded_neighbours_Å": {"Ge23": "Si12 2.46, Si11 2.47, Si27 2.47", "Si11": "Si7 2.32, Si39 2.40, Si38 2.41, Ge23 2.47"}, "loewdin_charges_e": {"Ge23": -0.15, "Si11": 0.04, "mean of all atoms": 0.04}, "moments_muB": {"cell": 0.0, "Si4": 0.26, "Si3": -0.23}, "gap_eV": {"r²SCAN+rVV10": 0.3, "HSE06-D3(BJ)": 0.59}, "dipole_e_Å": -0.28, "other_bonds_since_the_reactants": "Si7–Si11, Si11–Si38, Si11–Si39, Si12–Ge23 and Ge23–Si27 formed, and Si7–Ge23, Si11–Si12, Si11–Si27, Ge23–Si38 and Ge23–Si39 parted"}, {"state": "the path's end", "is": "a minimum", "energy_eV": -0.31, "bonded_neighbours_Å": {"Ge23": "Si12 2.46, Si27 2.48, Si11 2.48", "Si11": "Si7 2.34, Si39 2.39, Si38 2.40, Ge23 2.48"}, "loewdin_charges_e": {"Ge23": -0.16, "Si11": 0.04, "mean of all atoms": 0.04}, "gap_eV": {"r²SCAN+rVV10": 0.43, "HSE06-D3(BJ)": 0.8}, "dipole_e_Å": -0.32, "other_bonds_since_the_reactants": "Si7–Si11, Si11–Si38, Si11–Si39, Si12–Ge23 and Ge23–Si27 formed, and Si7–Ge23, Si11–Si12, Si11–Si27, Ge23–Si38 and Ge23–Si39 parted"}]}, "structures": {"about": "Positions in Å of the reacting groups and the atoms that hold them, with the vacuum along +z. The slab is periodic in its plane, so two bonded atoms may be printed a cell apart. The minima and saddles are r²SCAN+rVV10's.", "the path's start": "Si7 8.82 3.87 14.47; Si11 8.49 7.84 15.18; Si12 10.72 7.82 14.45; Ge23 7.89 5.95 13.75; Si27 7.93 9.66 13.72; Si38 5.81 5.85 12.47; Si39 9.77 5.85 12.19", "saddle 1": "Si7 8.62 3.94 14.69; Si11 7.90 6.72 13.71; Si12 10.81 7.75 14.86; Ge23 7.33 5.62 15.79; Si27 7.83 9.27 13.57; Si38 5.89 5.96 12.49; Si39 9.74 5.95 12.33", "saddle 2": "Si7 8.73 4.19 14.87; Si11 7.99 6.37 13.66; Si12 10.69 7.48 14.72; Ge23 8.65 6.51 15.99; Si27 7.79 9.40 13.66; Si38 5.89 5.93 12.50; Si39 9.80 5.93 12.23", "saddle 3": "Si7 8.54 3.94 14.83; Si11 7.92 5.93 13.73; Si12 10.65 7.86 14.48; Ge23 8.36 7.80 15.30; Si27 7.90 9.65 13.74; Si38 5.86 5.85 12.49; Si39 9.71 5.87 12.20", "saddle 4": "Si7 8.86 3.97 14.41; Si11 7.91 5.98 13.74; Si12 10.73 7.80 14.46; Ge23 8.43 7.80 15.32; Si27 7.91 9.63 13.74; Si38 5.85 5.85 12.49; Si39 9.75 5.87 12.21", "the path's end": "Si7 8.79 3.91 14.42; Si11 7.91 5.95 13.73; Si12 10.73 7.80 14.48; Ge23 8.42 7.80 15.30; Si27 7.91 9.65 13.73; Si38 5.85 5.85 12.48; Si39 9.75 5.87 12.20"}, "notes_on_the_results": {"doubts": ["In at least one state a bare dimer is flat, with opposed spins, where the clean face's are buckled. ", "Intermediate 1 lies 0.92 eV above the path's start. No path up to it was converged, so a higher saddle may lie there."]}, "run_times": ["r²SCAN+rVV10 relaxation in our DFT code, with the learned potential PET-MAD choosing the steps, 5 runs (144 atoms): 58 to 75 s each on 16 vCPUs (AMD EPYC).", "r²SCAN+rVV10 single point in our DFT code, with a search for lower electronic states, 26 runs (144 atoms): 122 to 976 s each on 16 vCPUs (AMD EPYC, Intel Xeon).", "search for the step's paths with the learned potential PET-MAD and D3(BJ) (144 atoms): 3,279 s on 16 vCPUs (AMD EPYC).", "r²SCAN+rVV10 search for saddles and their ends in our DFT code, with the learned potential PET-MAD choosing the steps, 2 runs (144 atoms): 3,815 to 21,500 s each on 16 vCPUs (AMD EPYC).", "rev-vdW-DF2 single point in our DFT code, with a search for lower electronic states (144 atoms): 77 s on 16 vCPUs (AMD EPYC).", "RPBE single point in our DFT code, with a search for lower electronic states (144 atoms): 73 s on 16 vCPUs (AMD EPYC).", "HSE06-D3(BJ) single point in our DFT code, with a search for lower electronic states (144 atoms): 18 s on one H200.", "rev-vdW-DF2 single points on 7 structures in our DFT code, with a search for lower electronic states (144 atoms): 920 s on 16 vCPUs (AMD EPYC).", "RPBE single points on 7 structures in our DFT code, with a search for lower electronic states (144 atoms): 908 s on 16 vCPUs (AMD EPYC).", "HSE06-D3(BJ) single points on 7 structures in our DFT code, with a search for lower electronic states (144 atoms): 168 s on one H200.", "r²SCAN+rVV10 force constants by finite differences in our DFT code, 8 runs (144 atoms): 439 to 6,198 s each on 16 vCPUs (AMD EPYC, Intel Xeon)."]}